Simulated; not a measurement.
{"formula": "Tl3Er3PaS8", "space_group": "R-3m", "property": "relaxed structure and formation energy", "method": {"name": "r²SCAN+rVV10", "program": "our DFT code", "known_error": "On compounds of Pa to Cm in our tests, with or without rVV10, it missed over 50 measured formation enthalpies by 0.07 to 0.08 eV per atom and 147 volumes by 2.2% on average. Its competing phases and elements may have used any of our builds. Put on one zero, their energies agreed within 0.13 meV per atom in nine of ten, but about one magnetic run in fifty ended in another state."}, "notes": ["A learned potential took the relaxation's first steps, and DFT finished it. No distortion of lower symmetry was looked for, except any that an order of spins or orbitals brings, so the crystal may be unstable against one.", "The values with spin–orbit coupling rest on a further run, with no atom moved and the spins started along c. All the others leave it out. With Pa to Cm we haven't tested the coupling's effect on the formation energy against measurement, and it can differ much between functionals and between programs.", "The hull is built from a list of measured and predicted phases of these elements, in the same method. Most of those were relaxed by a learned potential and then loosely by DFT, which in a few left the potential's cell as it was.", "A label such as S1 counts that element's sites, in the structure's order.", "Our list of phases has no other structure of this formula, so none was compared.", "Few compounds of Pa have been made, so a missing competing phase is likelier than usual.", "Er is calculated as trivalent, with its 4f electrons held in the core, so their moment and levels are left out. Its PAW file is pslibrary's, regenerated with an added f projector that was set by agreement with VASP.", "Holding 4f in the core leaves false steps in formation energy from one lanthanide to the next. The energy above the hull mostly cancels these steps. A frozen 4f shell overstates the lanthanides' contraction. In our r²SCAN tests against measured cells, insulators' volumes were typically 2% too large with Pr or Nd and 1 to 2% too small with Dy to Tm, against 0.5% too large with Y, La or Lu.", "A partly filled 5f shell has several states in r²SCAN, and a calculation can end in one that is up to 0.1 eV per atom above the lowest, with another gap and another ranking of the magnetic orders.", "The moments on protactinium are the spins alone, without the orbital moment, which opposes the spin and is usually as large or larger. The real moments on protactinium, and their order, may be quite different, or they may vanish.", "Protactinium has no stable isotope, so this crystal is radioactive.", "Its gap is called direct or indirect in the zone of the magnetic cell, which is twice as large as the crystal's primitive cell and folds its bands. r²SCAN puts the filled 5f levels of protactinium too high and the empty ones too low, so the real gap may be much wider than r²SCAN's.", "In our tests on compounds of Th, Pa and U, spin–orbit coupling's change in the formation energy was up to 0.08 eV per atom more positive in VASP than in our DFT code.", "With spin–orbit coupling a gap in r²SCAN+rVV10 is usually too narrow, so it needn't be nearer the real one than the gap without.", "Its values with spin–orbit coupling are our DFT code's without it, plus the changes that VASP finds in r²SCAN, since our DFT code can't add it with our PAW files that hold 4f electrons in the core.", "r²SCAN+rVV10 can choose the wrong magnetic order, or give one to a crystal that really has none."], "caution": "Some of these results are doubtful; see the notes after them.", "values": {"formation_energy_eV_per_atom": -1.747, "energy_above_hull_meV_per_atom": 32, "band_gap_eV": 0.63, "gap_is_direct": false, "least_direct_gap_eV": 0.65, "density_g_per_cm3": 6.55, "volume_Å3_per_atom": 27.1, "magnetic_order_without_4f_moments": "antiferromagnetic", "kind_of_order_is_decided_in_this_method": false, "net_moment_without_4f_moments_μB_per_formula_unit": 0.0, "formation_energy_with_spin_orbit_eV_per_atom": -1.71, "band_gap_with_spin_orbit_eV": 0.43, "dimensions_of_bonding": 3, "is_polar": false, "nearest_neighbours_Å": {"Er–S": 2.72, "Pa–S": 2.73, "Tl–S": 3.22}, "neighbours": {"Tl": "6 S (4 at 3.22 and 2 at 3.23 Å) [TlS₆ octahedron, angles 76 to 104°]", "Er": "6 S at 2.72 Å [ErS₆ octahedron, angles 86 to 94°]", "Pa": "6 S at 2.73 Å [PaS₆ octahedron, angles 86 to 94°]", "S1": "3 Er at 2.72 Å and 3 Tl at 3.23 Å", "S2": "2 Er at 2.72 Å, 1 Pa at 2.73 Å and 2 Tl at 3.22 Å"}, "shortest_distances_of_other_pairs_Å": {"Tl–Tl": 3.96, "Er–Er": 3.96, "Er–Pa": 3.96}, "lowest_mixture_of_other_formulas": [{"formula": "TlErS2", "space_group": "R-3m", "share_of_atoms": 0.8, "formation_energy_eV_per_atom": -1.74, "structure_is_from": "the Materials Project"}, {"formula": "PaS2", "space_group": "P-62m", "share_of_atoms": 0.2, "formation_energy_eV_per_atom": -1.935, "structure_is_by_analogy": true}], "energy_above_that_mixture_meV_per_atom": 32}, "structure": {"cell": {"a": 7.925, "c": 22.419}, "sites": [["Tl", "9d", 0.5, 0, 0.5], ["Er", "9e", 0.5, 0, 0], ["Pa", "3a", 0, 0, 0], ["S", "6c", 0, 0, 0.2681], ["S", "18h", 0.1676, 0.8324, 0.0658]], "relaxed_in": "r²SCAN+rVV10", "before_relaxation": {"source": "a calculated one from the Alexandria database", "space_group": "R-3m", "cell": {"a": 7.991, "c": 22.831}, "sites": [["Tl", "9d", 0.5, 0, 0.5], ["Er", "9e", 0.5, 0, 0], ["Pa", "3a", 0, 0, 0], ["S", "6c", 0, 0, 0.2691], ["S", "18h", 0.1659, 0.8341, 0.0642]]}}, "notes_on_the_results": {"notes": ["Through its 6 S, Tl shares edges with 4 Tl, 4 Er and 2 Pa, and corners with 6 Er. Through its 6 S, Er shares edges with 4 Tl, 4 Er and 2 Pa, and corners with 6 Tl. Through its 6 S, Pa shares edges with 6 Tl and 6 Er.", "The formation energy is relative to hcp Tl, hcp Er (taken without spin, though weak 5d moments would lower that metal by about 20 meV per atom in r²SCAN with 4f frozen), tetragonal Pa and orthorhombic S₈.", "The magnetic order is undecided, since the lowest states are too close to rank with confidence.", "In VASP's r²SCAN, the gap with spin–orbit coupling is 0.52 eV, against 0.71 eV without it. Spin–orbit coupling changes the gap by at most a third, and on average narrows the direct gaps by under a third of the least one, so the bands are taken not to be inverted by it. Its band edges weren't searched for again with spin–orbit coupling, so its gap with that may be too wide."]}, "run_times": {"relaxation_and_ground_state": ["The learned potential PET-OMat, first guess at the structure, which DFT may not use (15 atoms): 8 s on 4 vCPUs (AMD EPYC).", "Our DFT code, r²SCAN+rVV10 single point, 2 runs (15 atoms, spin-polarised): 89 s (50 k-points, light settings) and 1.7 min (25 k-points) on 4 vCPUs (Intel Xeon).", "Our DFT code, r²SCAN+rVV10 single point, 5 runs (spin-polarised): from 15 s (15 atoms, 4×4×4 k-mesh, light settings) to 3.8 min (30 atoms, 64 k-points) on 16 vCPUs (Intel Xeon), summing to 6.3 min.", "Our DFT code, r²SCAN+rVV10 relaxation, 5 runs (spin-polarised): from 1.8 min (15 atoms, 4×4×4 k-mesh, 6 steps) to 4.4 min (15 atoms, 245 k-points, 6 steps) on 16 vCPUs (Intel Xeon), summing to 15 min.", "Our DFT code, r²SCAN+rVV10 relaxation, 2 runs (30 atoms, spin-polarised, 2 steps): 3.2 min (64 k-points) and 3.9 min (30 k-points) on 32 vCPUs (Intel Xeon).", "Our DFT code, r²SCAN+rVV10 single point (15 atoms, 128 k-points, spin-polarised): 28 s on 16 vCPUs (Intel Xeon).", "Our DFT code, r²SCAN+rVV10 single point (15 atoms, 50 k-points, light settings): 11 s on 4 vCPUs (Intel Xeon).", "Our DFT code, r²SCAN+rVV10 single point with band energies, 2 runs (30 atoms, 64 k-points, spin-polarised): 2.9 min (bands at 65 k-points) and 2.9 min (bands at 23 k-points) on 16 vCPUs (Intel Xeon)."]}}